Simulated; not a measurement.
{"formula": "EuAgTiO4", "space_group": "Pbcm", "property": "magnetic ordering temperature, exchange couplings and magnons", "method": {"name": "r²SCAN+U (U = 5.4 eV on Eu) linear response, with a classical Monte Carlo", "program": "The DFT code and UppASD 6.0.2", "known_error": "Our tests had too few crystals with such spins to give its error."}, "notes": ["These values belong to the calculated collinear order, which may well not be the real one, and another order would have others.", "The spins are turned slightly, with all the electrons free to relax, and the energy is mapped on E = −Σ J e·e over pairs of unit vectors, so a positive J favours parallel spins.", "The response is on a k-mesh of 64 points, with 292 empty bands and a smearing of 0.05 eV.", "The Curie–Weiss temperature is much rougher than an ordering temperature, and can have the wrong sign where couplings compete.", "The remaining notes are on the crystal's structure and ground state.", "r²SCAN can make the volume of a compound of divalent Eu 5% too small. It also binds trivalent Eu too weakly, by about 0.6 eV for each Eu atom beyond its usual error, in our test against measurement.", "r²SCAN can choose the wrong magnetic order in a metal."], "caution": "Some of these results are doubtful; see the notes after them.", "structure": {"cell": {"a": 12.95, "b": 5.312, "c": 5.226}, "sites": [["Ag", "4d", 0.0774, -0.0051, 0.25], ["Eu", "4d", 0.3944, -0.0197, 0.25], ["Ti", "4d", 0.2361, 0.4917, 0.25], ["O", "4c", 0.2837, 0.25, 0], ["O", "4c", 0.7372, 0.25, 0], ["O", "4d", 0.1, 0.4618, 0.25], ["O", "4d", 0.4323, 0.5499, 0.25]], "relaxed_in": "r²SCAN", "starting_structure": "a measured one from the Crystallography Open Database"}, "values": {"curie_temperature_K": null}, "ground_state": {"method": "r²SCAN", "program": "dft", "energy_above_hull_meV_per_atom": 92, "magnetic_order": "ferromagnetic", "kind_of_order_is_decided_in_this_method": false}, "notes_on_the_results": {"notes": ["None of the figures below is given as a value, since its Eu has the moment of the trivalent ion, whose real orbital moment cancels its spin, so that the real crystal may lack the model's spins on Eu.", "In this calculation it is an insulator. Its spins are Eu 6.00 μB, with what they induce around them.", "The chief couplings in meV, each with the first atom's number of such neighbours: Eu–Eu +0.45 (2 at 3.58 Å), −0.03 (2 at 3.79 Å), +0.06 (2 at 3.81 Å), +0.22 (2 at 3.88 Å), −0.06 (2 at 5.23 Å).", "All of one atom's couplings add up to: Eu +1.29 meV. The model fades them out between 7 and 14 Å, and each sum is of the faded ones, though the chief couplings are given whole.", "In the model this order is stable against every small turn, so no spiral, canting or other order lies lower.", "In a classical Monte Carlo (UppASD) it orders at 2.4 K, against 5.0 K in mean field. In one direction its order has next to no stiffness, since its layers or chains are hardly coupled or since couplings cancel, and a lone layer or chain of such spins never quite orders. So the Monte Carlo's figure is only an estimate: the temperature at which the order spreads across the finite sample that was simulated, or across one of its layers. Whether and where the real crystal orders would depend on its anisotropy and on quantum fluctuations, which are left out. The Curie–Weiss temperature is +5.0 K for these classical spins, and would be (S + 1)/S times that for quantum spins S with the same magnons.", "Magnons, by UppASD's linear spin-wave theory without anisotropy: their band is 0.98 meV wide, and some spins twist almost freely, at least in one direction, so no stiffness is given for the long waves.", "In our tests this response put near neighbours' couplings up to about 4 meV too far in favour of the order that it started from. With couplings as weak as these, that can decide whether the order is stable, and raise its temperature and its magnons' energies and speeds.", "The remaining notes are on the crystal's structure and ground state.", "Started from a learned potential's guess instead, DFT relaxes the crystal into another form, with space group Pbcm and 13.61 Å³ per atom, which is 7 meV per atom lower, and which the energy above the hull doesn't count.", "Its Eu has a moment of about 6 μB, which marks it as trivalent, or nearly so. The real trivalent ion has no moment in its ground state, since its orbital moment, which is left out here, cancels its spin. r²SCAN also puts its one empty majority-spin 4f level at or just above the Fermi level, which closes any real gap or makes it far too narrow.", "The magnetic order is undecided, since the lowest states are too close to rank with confidence.", "r²SCAN puts europium's filled 4f states too high, which often closes a gap, and then makes its magnetic order unreliable. In that functional the crystal's electrons nearly fill whole bands, so the real one may well be a semiconductor."]}, "run_times": {"this_property": ["r²SCAN+U single point (28 atoms, 48 k-points, spin-polarised, light settings): 17 s on 16 vCPUs (AMD EPYC).", "r²SCAN+U single point with exchange couplings (28 atoms, 64 k-points, spin-polarised): 14 min on 16 vCPUs (AMD EPYC).", "UppASD, classical Heisenberg Monte Carlo temperature scan with the model's ground state and spin waves (4 spins and 256 couplings per cell, supercells of some thousands of spins): 51 s on 16 vCPUs (AMD EPYC).", "Together these used 4.1 vCPU-hours."]}}